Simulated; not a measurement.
{"formula": "NaPb2MoF8", "space_group": "P2/m", "property": "effective masses", "method": {"name": "r²SCAN+U without spin–orbit coupling or phonons, as the bare bands' conductivity masses, averaged over each edge's carriers at 300 K", "program": "The DFT code and BoltzTraP2 26.3.1"}, "notes": ["A carrier's mass is the harmonic mean over directions.", "The distance to the next band is the least at one k-point, among the states within 0.1 eV of the edge.", "Spin–orbit coupling on its heavy atoms can change the masses markedly.", "The moments are held in their order, which a real crystal may have lost at 300 K. Another order, even of nearly the same energy, can halve or double a heavy mass.", "These masses can depend strongly on the U, and with the same U two codes differed by a quarter in one of our tests. Real carriers in such a crystal may hop as small polarons, which are left out.", "The remaining notes are on the crystal's structure and ground state.", "The gap in r²SCAN+U may be too narrow, but a U on Mo or W can also open a gap in a crystal that is really a metal.", "r²SCAN+U can choose the wrong magnetic order, or give one to a crystal that really has none."], "caution": "Some of these results are doubtful; see the notes after them.", "structure": {"cell": {"a": 4.346, "b": 7.735, "c": 5.638, "beta": 95.47}, "sites": [["Na", "1a", 0, 0, 0], ["Pb", "2l", 0.5, 0.2476, 0.5], ["Mo", "1b", 0, 0.5, 0], ["F", "2m", 0.4288, 0, 0.25], ["F", "2n", 0.4141, 0.5, 0.2115], ["F", "4o", 0.0597, 0.29, 0.7706]], "relaxed_in": "r²SCAN+U (U = 2.7 eV on Mo)", "starting_structure": "a calculated one from the Alexandria database"}, "values": {"electron_mass_mₑ": 0.94, "electron_masses_by_direction_mₑ": {"at 24° from [10−1]": 0.63, "at 9° from [101]": 1.1, "along b": 1.5}, "electron_density_of_states_mass_mₑ": 0.98, "effective_density_of_conduction_states_at_300_K_per_cm3": 2.4e+19, "distance_to_the_next_conduction_band_of_its_spin_eV": 0.55, "hole_mass_mₑ": 3.5, "hole_masses_by_direction_mₑ": {"along [101]": 1.4, "at 15° from [10−1]": 11, "along b": 35}, "hole_density_of_states_mass_mₑ": 4.7, "effective_density_of_valence_states_at_300_K_per_cm3": 2.6e+20, "distance_to_the_next_valence_band_of_its_spin_eV": 0.14}, "ground_state": {"method": "r²SCAN+U", "program": "dft", "energy_above_hull_meV_per_atom": 44, "magnetic_order": "antiferromagnetic"}, "notes_on_the_results": {"notes": ["The magnetic cell is twice as large as the crystal's primitive cell. That folds the bands, so the next band can be the same one, brought from another wavevector."], "on_the_method": {"known_error": "We have no test on magnets or on bands as narrow as its holes', whose masses depend strongly on the functional and the U, and whose real carriers often hop as small polarons."}}, "run_times": {"this_property": ["r²SCAN+U single point with band energies, 5 runs (24 atoms, 105 k-points, spin-polarised): from 41 s (bands at 262 k-points) to 2.0 min (bands at 278 k-points) on 16 vCPUs, summing to 6.0 min.", "BoltzTraP2, band interpolation and Boltzmann transport (24 atoms, 10 bands, 560 irreducible k-points): 8 s on 4 vCPUs (AMD EPYC).", "Together these used 97 vCPU-minutes."]}}